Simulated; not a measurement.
{"formula": "CoZn15", "space_group": "P-6m2", "property": "relaxed structure and formation energy", "method": {"name": "r²SCAN", "program": "dft", "known_error": "On magnetic metals in our tests, it missed measured formation enthalpies by 0.08 eV per atom and volumes by 2% on average. Its competing phases and elements may have used any of our builds. Put on one zero, their energies agreed within 0.13 meV per atom in nine of ten, but about one magnetic run in fifty ended in another state."}, "notes": ["A learned potential took the relaxation's first steps, and DFT finished it. No distortion of lower symmetry was looked for, except any that an order of spins or orbitals brings, so the crystal may be unstable against one.", "The hull is built from a list of measured and predicted phases of these elements, in the same method. Most of those were relaxed by a learned potential and then loosely by DFT, which in a few left the potential's cell as it was.", "In our tests the cohesive energies of 22 transition metals missed by 0.4 eV per atom on average, and a compound carries its elements' errors in proportion.", "The states at the Fermi level are averaged over about 0.1 eV.", "A label such as Zn1 counts that element's sites, in the structure's order.", "The formation energy is relative to ferromagnetic fcc Co (lower in r²SCAN than its usual form) and hcp Zn.", "Our list of phases has no other structure of this formula, so none was compared.", "r²SCAN puts the magnetic metals Cr, Fe and Co too low in energy beside many of their compounds, so one that has been made can seem unstable, most of all where that element is among its competing phases. In our tests, the formation energies of CoSb, Co₂P, Zr₂Co, HfCo₂, FeGe, FeSi and Cr₃Si lay about 0.1 to 0.2 eV per atom above measured ones, but those of Pt's alloys with Cr or Fe (CrPt₃, FePt, FePt₃ and Fe₃Pt) lay about as far below.", "r²SCAN can give a metal moments that are too large, or that the real one lacks, and can choose the wrong order."], "caution": "Some of these results are doubtful; see the notes after them.", "values": {"formation_energy_eV_per_atom": -0.006, "energy_above_hull_meV_per_atom": 35, "cohesive_energy_eV_per_atom": 1.68, "band_gap_eV": 0.0, "states_at_fermi_level_per_eV_per_atom": 0.22, "unenhanced_sommerfeld_coefficient_mJ_per_K2_per_mol_of_atoms": 0.52, "density_g_per_cm3": 7.89, "volume_Å3_per_atom": 13.67, "magnetic_order": "ferromagnetic", "kind_of_order_is_decided_in_this_method": false, "net_moment_μB_per_formula_unit": 0.91, "dimensions_of_bonding": 3, "is_polar": false, "nearest_neighbours_Å": {"Co–Zn": 2.59, "Zn–Zn": 2.62}, "neighbours": {"Co": "12 Zn (6 at 2.59 and 6 at 2.72 Å) [anticuboctahedron]", "Zn1": "12 Zn (6 at 2.68 and 6 at 2.72 Å) [anticuboctahedron]", "Zn2": "12 Zn (3 at 2.63, 3 at 2.67 and 6 at 2.72 Å) [anticuboctahedron]", "Zn3": "10 Zn at 2.62 to 2.76 Å and 2 Co at 2.72 Å [anticuboctahedron]", "Zn4": "12 Zn at 2.63 to 2.76 Å [anticuboctahedron]", "Zn5": "1 Co at 2.59 Å and 11 Zn at 2.62 to 2.77 Å [anticuboctahedron]"}, "lowest_mixture_of_other_formulas": [{"formula": "CoZn13", "space_group": "C2/m", "share_of_atoms": 0.875, "formation_energy_eV_per_atom": -0.047, "structure_is_from": "the Materials Project"}, {"formula": "Zn", "share_of_atoms": 0.125}], "energy_above_that_mixture_meV_per_atom": 35}, "structure": {"cell": {"a": 5.44, "c": 8.536}, "sites": [["Co", "1a", 0, 0, 0], ["Zn", "1b", 0, 0, 0.5], ["Zn", "2h", "1/3", "2/3", 0.2553], ["Zn", "3j", 0.4977, 0.5023, 0], ["Zn", "3k", 0.5022, 0.4978, 0.5], ["Zn", "6n", 0.8364, 0.1636, 0.2432]], "relaxed_in": "r²SCAN", "before_relaxation": {"source": "a calculated one from the Alexandria database", "space_group": "P-6m2", "cell": {"a": 5.403, "c": 9.131}, "sites": [["Co", "1a", 0, 0, 0], ["Zn", "1b", 0, 0, 0.5], ["Zn", "2h", "1/3", "2/3", 0.2578], ["Zn", "3j", 0.4979, 0.5021, 0], ["Zn", "3k", 0.5022, 0.4978, 0.5], ["Zn", "6n", 0.8361, 0.1639, 0.2385]]}}, "notes_on_the_results": {"notes": ["The magnetic order is undecided, since the lowest states are too close to rank with confidence."]}, "run_times": {"relaxation_and_ground_state": ["The learned potential PET-OMat, first guess at the structure, which DFT may not use (16 atoms): 8 s on 4 vCPUs (AMD EPYC).", "r²SCAN single point, 4 runs (16 atoms): from 15 s (196 k-points, light settings) to 35 s (192 k-points, spin-polarised, light settings) on 4 vCPUs (AMD EPYC), summing to 1.7 min.", "r²SCAN single point, 6 runs (spin-polarised): from 18 s (32 atoms, 98 k-points, light settings) to 69 s (64 atoms, 48 k-points, light settings) on 16 vCPUs (AMD EPYC), summing to 4.5 min.", "r²SCAN relaxation, 3 runs (spin-polarised): from 23 s (16 atoms, 245 k-points, 5 steps) to 57 s (16 atoms, 1,152 k-points, 4 steps) on 16 vCPUs (AMD EPYC), summing to 2.0 min.", "r²SCAN single point with band energies (16 atoms, 1,152 k-points, bands at 95 k-points, spin-polarised): 66 s on 16 vCPUs (AMD EPYC).", "Together these used 2.1 vCPU-hours."]}}